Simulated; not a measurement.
{"formula": "MnAs", "space_group": "P6_3/mmc", "property": "relaxed structure and ground state", "method": {"name": "r²SCAN+D4", "program": "dft", "in_general": "The crystal is relaxed with density functional theory in a plane-wave PAW code, using r²SCAN+D4, with spin. That is r²SCAN, a meta-GGA functional, with the D4 correction for dispersion forces. DFT starts from a learned potential's guess (PET-MAD or PET-OMat) where that lies near the starting structure, and from the starting structure too where the guess goes far. A few collinear magnetic orders are tried wherever a moment survives, and the relaxation keeps the starting symmetry unless such an order lowers it. All this is at 0 K, for perfectly ordered crystals, without zero-point energy, spin–orbit coupling or a Hubbard U. D4 adds an attraction between pairs of atoms, whose strength goes by their elements, their numbers of neighbours and their estimated charges, and a term for triples. For many elements the pairs' strength can change abruptly with the number of neighbours, which put steps of up to 40 meV per atom in the energies of their measured crystals as we scaled the cells. Such steps turned up with Be, Na, Mg, K, Ca, Cr, Mn, Fe, Co, Ni, Rb, Sr, Tc, Ru, Pd, In, Sn, Cs, Ba, Eu, Re, Os, Tl and Pb, though seldom with some of them. Smaller ones, of up to about 7 meV per atom, also turned up with some of the other elements, most often Mo and W.", "caveats": ["In our tests, without D4, r²SCAN made most magnetic metals' net moments too large, a few by over half. A weak moment can be several times too large, and even a large one may not be real.", "It is sometimes given in P6₃mc, a subgroup of this structure's P6₃/mmc."]}, "notes": ["In our tests, without D4, r²SCAN made most magnetic metals' net moments too large, a few by over half. A weak moment can be several times too large, and even a large one may not be real.", "The dispersion term of r²SCAN+D4 can change abruptly with an atom's number of neighbours. As we scaled measured crystals' cells, this put steps of up to 36 meV per atom in the energies of some with Mn. We didn't check this crystal or its elements' references for such a step. One could make its cell and energy wrong."], "values": {"volume_Å3_per_atom": 17.1, "density_g_per_cm3": 6.31, "formation_energy_eV_per_atom": -0.463, "band_gap_eV": 0.0, "magnetic_order": "ferromagnetic", "net_spin_moment_μB_per_formula_unit": 3.62, "largest_atomic_spin_moment_μB": 3.69}, "structure": {"cell": {"a": 3.731, "c": 5.673}, "sites": [["Mn", "2a", 0, 0, 0], ["As", "2c", "1/3", "2/3", 0.25]], "relaxed_in": "r²SCAN+D4", "starting_structure": "a measured one from the Crystallography Open Database", "before_relaxation": {"space_group": "P6_3/mmc", "cell": {"a": 3.71, "c": 5.691}, "sites": [["Mn", "2a", 0, 0, 0], ["As", "2c", "1/3", "2/3", 0.25]]}}, "measured": ["Measured at an unlisted temperature: a = 3.710 Å and c = 5.691 Å (Wyckoff, Crystal Structures, volume 1, 1963; COD 9008898). That cell is probably in the old kX units, and so may be 0.2% too short. The relaxed volume is 0.8% larger."], "notes_on_the_results": {"notes": ["Relaxed MnAs: space group P6_3/mmc, 4 atoms in the primitive cell, 17.10 Å³ per atom, 6.31 g/cm³", "Neighbours: Mn has 6 As at 2.58 Å and 2 Mn at 2.84 Å [MnAs₆ octahedron]. As has 6 Mn at 2.58 Å.", "Formation energy: −0.463 eV per atom, from antiferromagnetic δ-Mn (space group Im-3m, not its usual form) and grey As (space group R-3m).", "Magnetism: ferromagnetic, with a net moment of 3.62 μB per formula unit (μ₀M = 1.234 T). The moments within atomic spheres, whose radii are about 0.4 of each atom's shortest bond and so grow with it, are Mn 3.69, As −0.17 μB.", "This is the lowest state found from nine collinear starts. On the structure relaxed from parallel spins, rougher runs with fewer k-points give the states these energies in meV per Mn, by the share of Mn–Mn pairs that are opposed: parallel, 0; half at 2.84 Å, none at 3.73 Å and none at 6.46 Å, +63; all at 2.84 Å, 2/3 at 3.73 Å and 2/3 at 6.46 Å, +79; all at 2.84 Å, 2/3 at 3.73 Å and 1/3 at 6.46 Å, +85. With each relaxed and with the full k-points, the best other state of short period lies 75 meV per Mn higher. An order that turns over less often, as with two layers up and two down, or unevenly, as with one spin in four, lies closer to parallel spins, at +52 meV per Mn with the full k-points, but isn't counted as the best other state. The list leaves out further states, from +90 up.", "Band gap (r²SCAN+D4): none, so it is a metal. The density of states at the Fermi level, averaged over about 0.1 eV, is 0.40 per eV per atom. Its spin polarisation is 7%, in favour of the majority spin."]}, "run_times": {"this_calculation": ["The learned potential PET-OMat, first guess at the structure, which DFT may not use (4 atoms): 8 s on 4 vCPUs (Intel Xeon).", "r²SCAN+D4 single point, 9 runs (spin-polarised): from 5 s (4 atoms, 196 k-points) to 42 s (8 atoms, 980 k-points) on 4 vCPUs (AMD EPYC), summing to 1.9 min.", "r²SCAN+D4 single point, 4 runs (spin-polarised): from 7 s to 16 s (both of those: 16 atoms, 216 k-points, light settings) on 16 vCPUs, summing to 40 s.", "r²SCAN+D4 relaxation (4 atoms, 700 k-points, spin-polarised, 6 steps): 13 s on 4 vCPUs (AMD EPYC).", "r²SCAN+D4 relaxation, 4 runs (spin-polarised): from 7 s to 14 s (both of those: 8 atoms, 280 k-points, 6 steps) on 16 vCPUs, summing to 44 s.", "r²SCAN+D4 single point with band energies (4 atoms, 3,888 k-points, bands at 252 k-points, spin-polarised): 8 s on 16 vCPUs (AMD EPYC).", "Together these used 34 vCPU-minutes."]}}